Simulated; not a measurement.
{"material": "monolayer ZrS₃ on Ag(111)", "family": "contacts to monolayer semiconductors", "design": {"channel": "ZrS3", "contact": "Ag", "face": null}, "system": "monolayer ZrS₃ on Ag(111)", "channel": "ZrS₃", "contact": "Ag", "contact_structure": "fcc", "contact_face": "(111)", "method": "One unstrained sheet on a slab of the contact, relaxed in r²SCAN+rVV10 by our DFT code, with 0.1 eV of Gaussian smearing, from a structure that the learned potential PET-MAD had chosen and relaxed. The free sheet's HSE06 band edges, with spin–orbit shifts from r²SCAN in VASP, are placed by the electrostatic potential at the sheet's innermost atoms. The values are the cells' weighted mean.", "check_against_measurements": {"summary": "Against published spectra of 18 monolayers on clean conductors (such as those of Bruix et al.), hole barriers were 0.20 eV off (root mean square, and 0.64 at worst), and the change from one channel to another 0.13 eV off, while three monolayer transistors' electron barriers (Xing et al. and Liu et al.) were 0.16 to 0.63 eV under the calculated ones. The change from one contact to another is much less sure: in those spectra it was 0.23 eV off, no better than predicting no change (0.20), and in devices, mostly of thicker flakes that were calculated as one sheet, it was 0.34 eV off against 0.42, a gain that rests on one laboratory's series, with only 5 of 14 large calculated changes measured at half their size or more. One more measured contact gave no result, as its relaxation didn't settle. A later comparison, with one spectrum each of MoSSe, WSSe, PtTe₂, phosphorene, arsenene and PbI₂ (such as that of Sakano et al.), was worse: their hole barriers were 0.38 eV off (0.73 for phosphorene), and a change of channel 0.41 eV, against 0.73 for predicting none. Beyond those, only the dichalcogenides of Mo and W, PtSe₂, InSe and GaSe were compared. The other properties, the metallic compounds and most of the other contacts weren't.", "properties": {"electron barrier": {"bar": "missed, with an error of 0.23 eV in a change of contact in spectra, against 0.20 for predicting no change, though it met the bar in devices and, over all the spectra, for a change of channel", "least_change_taken_as_resolved": "0.45 eV"}, "hole barrier": {"bar": "missed, with an error of 0.23 eV in a change of contact in spectra, against 0.20 for predicting no change, though it met the bar in devices and, over all the spectra, for a change of channel", "least_change_taken_as_resolved": "0.45 eV"}}, "failed": {"a barrier's change between two contacts, against spectra": "an error in a change of 0.23 eV, against a bar of 0.40 and 0.20 for predicting no change, though it beat that against devices"}}, "limits": "This is an ideal, clean and static contact to an undoped sheet, unlike a metal that is evaporated straight onto one. The free sheet's edges are moved rigidly, which leaves out the contact's screening of the gap and the mixing of their states. Barriers read from transistors can be far lower. Only pure Fe, Co and Ni have spin, and no charge density wave is looked for, though a contact's free top layer can relax into one. The sheet can shift one thin slab's work function by up to about 0.3 eV.", "definitions": "The electron barrier is the sheet's conduction edge less the Fermi level, and the hole barrier the Fermi level less its valence edge. The spacing is between the two facing planes of atoms. The work of separation parts the two without letting either relax.", "free_sheet": {"structure": "ZrSe₃ type", "lattice_A": [3.635, 5.155], "ionisation_energy_eV": 6.634, "electron_affinity_eV": 4.61}, "values": {"electron_barrier_eV": 0.046, "hole_barrier_eV": 1.977, "work_function_of_slab_underside_eV": 4.399, "vacuum_level_change_on_adding_sheet_eV": 0.304, "rigid_work_of_separation_J_per_m2": 0.681, "spacing_between_outer_planes_A": 2.716}, "cells": [{"contact_thickness": "4 planes", "contact_strains": [0.0325, 0.0088], "area_A2": 74.94, "weight": 0.5, "values": {"electron_barrier_eV": 0.052, "hole_barrier_eV": 1.972, "work_function_of_slab_underside_eV": 4.431, "vacuum_level_change_on_adding_sheet_eV": 0.278, "rigid_work_of_separation_J_per_m2": 0.662, "spacing_between_outer_planes_A": 2.724}, "largest_force_eV_per_A": 0.027, "structure_from_learned_potential": {"cell_A": [[0.0, 5.155, 0.0], [-14.539, 0.0, 0.0], [0.0, 0.0, 29.612]], "symbols": ["Zr", "Zr", "S", "S", "S", "S", "S", "S", "Zr", "Zr", "S", "S", "S", "S", "S", "S", "Zr", "Zr", "S", "S", "S", "S", "S", "S", "Zr", "Zr", "S", "S", "S", "S", "S", "S", "Ag", "Ag", "Ag", "Ag", "Ag", "Ag", "Ag", "Ag", "Ag", "Ag", "Ag", "Ag", "Ag", "Ag", "Ag", "Ag", "Ag", "Ag", "Ag", "Ag", "Ag", "Ag", "Ag", "Ag", "Ag", "Ag", "Ag", "Ag", "Ag", "Ag", "Ag", "Ag", "Ag", "Ag", "Ag", "Ag", "Ag", "Ag", "Ag", "Ag"], "positions_A": [[-12.711, 1.288, 21.062], [-10.896, 3.865, 18.298], [-12.738, 2.827, 16.684], [-10.896, 2.323, 22.61], [-12.689, 4.905, 16.665], [-10.892, 5.402, 22.608], [-12.712, 3.866, 20.122], [-10.893, 6.442, 19.162], [-9.076, 1.287, 21.061], [-7.261, 3.846, 18.295], [-9.104, 2.827, 16.657], [-7.261, 2.322, 22.611], [-9.058, 4.904, 16.689], [-7.26, 5.401, 22.608], [-9.075, 3.864, 20.121], [-7.258, 6.434, 19.161], [-5.442, 1.287, 21.062], [-3.627, 3.866, 18.3], [-5.411, 2.827, 16.658], [-3.625, 2.323, 22.612], [-5.473, 4.904, 16.689], [-3.627, 5.402, 22.609], [-5.444, 3.863, 20.122], [-3.624, 6.443, 19.164], [-1.807, 1.287, 21.064], [0.008, 3.886, 18.296], [-1.784, 2.828, 16.685], [0.009, 2.324, 22.611], [-1.843, 4.906, 16.666], [0.01, 5.403, 22.61], [-1.806, 3.866, 20.123], [0.01, 6.451, 19.162], [-1.452, 2.541, 13.973], [0.001, -0.023, 13.958], [-4.364, 2.544, 13.972], [-2.903, -0.018, 13.969], [-7.27, 2.543, 13.961], [-5.813, -0.012, 13.971], [-10.174, 2.544, 13.971], [-8.723, -0.011, 13.97], [-13.084, 2.541, 13.972], [-11.634, -0.017, 13.968], [0.0, 3.436, 11.667], [-13.085, 0.859, 11.667], [-2.908, 3.436, 11.667], [-1.454, 0.859, 11.667], [-5.815, 3.436, 11.667], [-4.362, 0.859, 11.667], [-8.723, 3.436, 11.667], [-7.269, 0.859, 11.667], [-11.631, 3.436, 11.667], [-10.177, 0.859, 11.667], [-13.085, 4.296, 9.335], [-11.631, 1.718, 9.335], [-1.454, 4.296, 9.335], [0.0, 1.718, 9.335], [-4.362, 4.296, 9.335], [-2.908, 1.718, 9.335], [-7.269, 4.296, 9.335], [-5.815, 1.718, 9.335], [-10.177, 4.296, 9.335], [-8.723, 1.718, 9.335], [-11.631, 5.155, 7.0], [-10.177, 2.577, 7.0], [0.0, 5.155, 7.0], [-13.085, 2.577, 7.0], [-2.908, 5.155, 7.0], [-1.454, 2.577, 7.0], [-5.815, 5.155, 7.0], [-4.362, 2.577, 7.0], [-8.723, 5.155, 7.0], [-7.269, 2.577, 7.0]]}, "structure_after_dft": {"cell_A": [[0.0, 5.155, 0.0], [-14.539, 0.0, 0.0], [0.0, 0.0, 29.612]], "symbols": ["Zr", "Zr", "S", "S", "S", "S", "S", "S", "Zr", "Zr", "S", "S", "S", "S", "S", "S", "Zr", "Zr", "S", "S", "S", "S", "S", "S", "Zr", "Zr", "S", "S", "S", "S", "S", "S", "Ag", "Ag", "Ag", "Ag", "Ag", "Ag", "Ag", "Ag", "Ag", "Ag", "Ag", "Ag", "Ag", "Ag", "Ag", "Ag", "Ag", "Ag", "Ag", "Ag", "Ag", "Ag", "Ag", "Ag", "Ag", "Ag", "Ag", "Ag", "Ag", "Ag", "Ag", "Ag", "Ag", "Ag", "Ag", "Ag", "Ag", "Ag", "Ag", "Ag"], "positions_A": [[-12.707, 1.281, 21.029], [-10.889, 3.855, 18.286], [-12.735, 2.828, 16.673], [-10.889, 2.314, 22.599], [-12.672, 4.904, 16.653], [-10.89, 5.398, 22.598], [-12.708, 3.86, 20.14], [-10.89, 6.434, 19.147], [-9.072, 1.277, 21.03], [-7.255, 3.827, 18.283], [-9.106, 2.808, 16.653], [-7.255, 2.312, 22.598], [-9.046, 4.882, 16.674], [-7.254, 5.397, 22.599], [-9.07, 3.853, 20.141], [-7.255, 6.42, 19.145], [-5.438, 1.277, 21.03], [-3.621, 3.857, 18.286], [-5.401, 2.809, 16.653], [-3.62, 2.314, 22.598], [-5.468, 4.882, 16.674], [-3.619, 5.398, 22.597], [-5.439, 3.853, 20.141], [-3.621, 6.434, 19.147], [-1.803, 1.281, 21.029], [0.014, 3.885, 18.282], [-1.775, 2.828, 16.674], [0.014, 2.315, 22.599], [-1.839, 4.904, 16.652], [0.015, 5.4, 22.596], [-1.801, 3.86, 20.14], [0.014, 6.448, 19.144], [-1.453, 2.538, 13.95], [-0.0, -0.022, 13.917], [-4.363, 2.548, 13.942], [-2.908, -0.015, 13.941], [-7.27, 2.553, 13.916], [-5.817, -0.006, 13.949], [-10.175, 2.548, 13.94], [-8.722, -0.006, 13.949], [-13.085, 2.539, 13.95], [-11.631, -0.014, 13.941], [0.0, 3.436, 11.655], [-13.085, 0.859, 11.655], [-2.908, 3.436, 11.655], [-1.454, 0.859, 11.655], [-5.815, 3.436, 11.655], [-4.362, 0.859, 11.655], [-8.723, 3.436, 11.655], [-7.269, 0.859, 11.655], [-11.631, 3.436, 11.655], [-10.177, 0.859, 11.655], [-13.085, 4.296, 9.355], [-11.631, 1.718, 9.355], [-1.454, 4.296, 9.355], [0.0, 1.718, 9.355], [-4.362, 4.296, 9.355], [-2.908, 1.718, 9.355], [-7.269, 4.296, 9.355], [-5.815, 1.718, 9.355], [-10.177, 4.296, 9.355], [-8.723, 1.718, 9.355], [-11.631, 5.155, 7.057], [-10.177, 2.577, 7.057], [0.0, 5.155, 7.057], [-13.085, 2.577, 7.057], [-2.908, 5.155, 7.057], [-1.454, 2.577, 7.057], [-5.815, 5.155, 7.057], [-4.362, 2.577, 7.057], [-8.723, 5.155, 7.057], [-7.269, 2.577, 7.057]]}}, {"contact_thickness": "5 planes", "contact_strains": [0.0325, 0.0088], "area_A2": 74.94, "weight": 0.5, "values": {"electron_barrier_eV": 0.041, "hole_barrier_eV": 1.983, "work_function_of_slab_underside_eV": 4.366, "vacuum_level_change_on_adding_sheet_eV": 0.331, "rigid_work_of_separation_J_per_m2": 0.701, "spacing_between_outer_planes_A": 2.709}, "largest_force_eV_per_A": 0.035, "structure_from_learned_potential": {"cell_A": [[0.0, 5.155, 0.0], [-14.539, 0.0, 0.0], [0.0, 0.0, 31.966]], "symbols": ["Zr", "Zr", "S", "S", "S", "S", "S", "S", "Zr", "Zr", "S", "S", "S", "S", "S", "S", "Zr", "Zr", "S", "S", "S", "S", "S", "S", "Zr", "Zr", "S", "S", "S", "S", "S", "S", "Ag", "Ag", "Ag", "Ag", "Ag", "Ag", "Ag", "Ag", "Ag", "Ag", "Ag", "Ag", "Ag", "Ag", "Ag", "Ag", "Ag", "Ag", "Ag", "Ag", "Ag", "Ag", "Ag", "Ag", "Ag", "Ag", "Ag", "Ag", "Ag", "Ag", "Ag", "Ag", "Ag", "Ag", "Ag", "Ag", "Ag", "Ag", "Ag", "Ag", "Ag", "Ag", "Ag", "Ag", "Ag", "Ag", "Ag", "Ag", "Ag", "Ag"], "positions_A": [[-13.453, 3.862, 23.418], [-11.638, 6.424, 20.651], [-13.483, 5.406, 19.014], [-11.638, 4.899, 24.965], [-13.434, 7.483, 19.044], [-11.637, 7.978, 24.966], [-13.452, 6.44, 22.477], [-11.635, 9.011, 21.517], [-9.819, 3.862, 23.418], [-8.004, 6.444, 20.655], [-9.789, 5.406, 19.014], [-8.002, 4.899, 24.966], [-9.85, 7.483, 19.046], [-8.002, 7.978, 24.965], [-9.821, 6.44, 22.478], [-8.001, 9.02, 21.519], [-6.184, 3.864, 23.418], [-4.369, 6.467, 20.651], [-6.16, 5.408, 19.04], [-4.368, 4.899, 24.966], [-6.222, 7.486, 19.022], [-4.367, 7.978, 24.963], [-6.183, 6.443, 22.478], [-4.367, 9.03, 21.516], [-2.55, 3.864, 23.417], [-0.734, 6.445, 20.654], [-2.575, 5.408, 19.041], [-0.734, 4.899, 24.965], [-2.526, 7.485, 19.02], [-0.732, 7.978, 24.964], [-2.551, 6.444, 22.477], [-0.731, 9.02, 21.518], [-1.457, 2.562, 16.323], [0.003, -0.031, 16.325], [-4.36, 2.556, 16.312], [-2.908, -0.035, 16.328], [-7.265, 2.562, 16.324], [-5.814, -0.035, 16.328], [-10.176, 2.568, 16.328], [-8.727, -0.031, 16.325], [-13.084, 2.569, 16.327], [-11.632, -0.034, 16.314], [0.0, 3.436, 14.017], [-13.085, 0.859, 14.017], [-2.908, 3.436, 14.017], [-1.454, 0.859, 14.017], [-5.815, 3.436, 14.017], [-4.362, 0.859, 14.017], [-8.723, 3.436, 14.017], [-7.269, 0.859, 14.017], [-11.631, 3.436, 14.017], [-10.177, 0.859, 14.017], [-13.085, 4.296, 11.678], [-11.631, 1.718, 11.678], [-1.454, 4.296, 11.678], [0.0, 1.718, 11.678], [-4.362, 4.296, 11.678], [-2.908, 1.718, 11.678], [-7.269, 4.296, 11.678], [-5.815, 1.718, 11.678], [-10.177, 4.296, 11.678], [-8.723, 1.718, 11.678], [-11.631, 5.155, 9.336], [-10.177, 2.577, 9.336], [0.0, 5.155, 9.336], [-13.085, 2.577, 9.336], [-2.908, 5.155, 9.336], [-1.454, 2.577, 9.336], [-5.815, 5.155, 9.336], [-4.362, 2.577, 9.336], [-8.723, 5.155, 9.336], [-7.269, 2.577, 9.336], [-10.177, 0.859, 7.0], [-8.723, 3.436, 7.0], [-13.085, 0.859, 7.0], [-11.631, 3.436, 7.0], [-1.454, 0.859, 7.0], [0.0, 3.436, 7.0], [-4.362, 0.859, 7.0], [-2.908, 3.436, 7.0], [-7.269, 0.859, 7.0], [-5.815, 3.436, 7.0]]}, "structure_after_dft": {"cell_A": [[0.0, 5.155, 0.0], [-14.539, 0.0, 0.0], [0.0, 0.0, 31.966]], "symbols": ["Zr", "Zr", "S", "S", "S", "S", "S", "S", "Zr", "Zr", "S", "S", "S", "S", "S", "S", "Zr", "Zr", "S", "S", "S", "S", "S", "S", "Zr", "Zr", "S", "S", "S", "S", "S", "S", "Ag", "Ag", "Ag", "Ag", "Ag", "Ag", "Ag", "Ag", "Ag", "Ag", "Ag", "Ag", "Ag", "Ag", "Ag", "Ag", "Ag", "Ag", "Ag", "Ag", "Ag", "Ag", "Ag", "Ag", "Ag", "Ag", "Ag", "Ag", "Ag", "Ag", "Ag", "Ag", "Ag", "Ag", "Ag", "Ag", "Ag", "Ag", "Ag", "Ag", "Ag", "Ag", "Ag", "Ag", "Ag", "Ag", "Ag", "Ag", "Ag", "Ag"], "positions_A": [[-13.448, 3.853, 23.353], [-11.631, 6.4, 20.608], [-13.484, 5.384, 18.974], [-11.631, 4.889, 24.918], [-13.42, 7.454, 18.995], [-11.631, 7.973, 24.921], [-13.446, 6.428, 22.464], [-11.632, 8.994, 21.468], [-9.814, 3.852, 23.353], [-7.997, 6.43, 20.611], [-9.776, 5.384, 18.974], [-7.997, 4.89, 24.919], [-9.844, 7.454, 18.995], [-7.995, 7.974, 24.919], [-9.815, 6.428, 22.464], [-7.997, 9.009, 21.47], [-6.179, 3.856, 23.352], [-4.361, 6.461, 20.607], [-6.149, 5.404, 18.995], [-4.362, 4.892, 24.92], [-6.217, 7.476, 18.973], [-4.362, 7.976, 24.917], [-6.177, 6.435, 22.463], [-4.362, 9.024, 21.467], [-2.545, 3.856, 23.352], [-0.727, 6.431, 20.611], [-2.572, 5.404, 18.996], [-0.727, 4.89, 24.919], [-2.509, 7.477, 18.973], [-0.728, 7.974, 24.919], [-2.546, 6.435, 22.463], [-0.727, 9.009, 21.47], [-1.456, 2.557, 16.278], [0.004, -0.036, 16.278], [-4.362, 2.549, 16.254], [-2.906, -0.046, 16.285], [-7.267, 2.557, 16.279], [-5.816, -0.046, 16.285], [-10.177, 2.566, 16.284], [-8.727, -0.035, 16.278], [-13.085, 2.566, 16.284], [-11.631, -0.031, 16.253], [0.0, 3.436, 13.998], [-13.085, 0.859, 13.998], [-2.908, 3.436, 13.998], [-1.454, 0.859, 13.998], [-5.815, 3.436, 13.998], [-4.362, 0.859, 13.998], [-8.723, 3.436, 13.998], [-7.269, 0.859, 13.998], [-11.631, 3.436, 13.998], [-10.177, 0.859, 13.998], [-13.085, 4.296, 11.701], [-11.631, 1.718, 11.701], [-1.454, 4.296, 11.701], [0.0, 1.718, 11.701], [-4.362, 4.296, 11.701], [-2.908, 1.718, 11.701], [-7.269, 4.296, 11.701], [-5.815, 1.718, 11.701], [-10.177, 4.296, 11.701], [-8.723, 1.718, 11.701], [-11.631, 5.155, 9.409], [-10.177, 2.577, 9.409], [0.0, 5.155, 9.409], [-13.085, 2.577, 9.409], [-2.908, 5.155, 9.409], [-1.454, 2.577, 9.409], [-5.815, 5.155, 9.409], [-4.362, 2.577, 9.409], [-8.723, 5.155, 9.409], [-7.269, 2.577, 9.409], [-10.177, 0.859, 7.12], [-8.723, 3.436, 7.12], [-13.085, 0.859, 7.12], [-11.631, 3.436, 7.12], [-1.454, 0.859, 7.12], [0.0, 3.436, 7.12], [-4.362, 0.859, 7.12], [-2.908, 3.436, 7.12], [-7.269, 0.859, 7.12], [-5.815, 3.436, 7.12]]}}], "notes_on_the_results": {"notes": ["in the slab's own method the sheet's conduction edge lies at −0.16 eV from the Fermi level, so with 0.1 eV of smearing electrons enter that band and hold the Fermi level there; the electron barrier uses HSE06's edge with its spin–orbit shift, which lies at +0.21 eV from that one"]}, "run_times": ["starting structure from the learned potential PET-MAD, 2 runs (72 to 82 atoms): 44 to 47 s each on 16 vCPUs (AMD EPYC).", "r²SCAN+rVV10 relaxation in our DFT code, 2 runs (72 to 82 atoms): 365 to 492 s each on 16 vCPUs (Intel Xeon).", "r²SCAN+rVV10 single point in our DFT code, 2 runs (72 to 82 atoms): 109 to 136 s each on 60 vCPUs (Intel Xeon).", "r²SCAN+rVV10 single points on the whole and its two parts in our DFT code, 2 runs (72 to 82 atoms): 230 to 571 s each on 16 vCPUs (AMD EPYC, Intel Xeon)."]}